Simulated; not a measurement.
{"formula": "Mo3Te4", "space_group": "R-3", "property": "Bader charges", "method": {"name": "r²SCAN, with Bader's analysis of the density", "program": "our DFT code", "known_error": "In our tests on over 100 crystals, our DFT code's and VASP's mean charges of an element differed by 0.01 e in the median, and by about 0.3 e at most, in perchlorates, where our DFT code's match a calculation with all the electrons."}, "notes": ["Sites are numbered by element in the order of the structure's list, and are given only where an element's atoms differ by 0.05 e or more.", "A Bader charge is not an oxidation state: in a salt it's usually smaller, and in an alloy it also counts how the atoms share the space.", "Our own script averages the atoms' charges, and gives any maximum of the density on a bond between two like atoms of a non-metal or metalloid to those atoms.", "Electrons between the atoms, as in an electride, count as an atom's unless the density has a maximum there.", "The values leave out spin–orbit coupling."], "caution": "The crystal's structure or ground state is in some doubt; see the notes after the results.", "values": {"mean_charges_e": {"Mo": 0.58, "Te": -0.44}, "charges_of_unlike_sites_e": {"Te1": -0.35, "Te2": -0.47}, "mean_basin_volumes_Å3": {"Mo": 15.3, "Te": 34.8}}, "structure": {"cell": {"a": 10.364, "c": 11.928}, "sites": [["Mo", "18f", 0.0132, 0.155, 0.4049], ["Te", "6c", 0, 0, 0.215], ["Te", "18f", 0.0091, 0.3709, 0.2534]], "relaxed_in": "r²SCAN", "starting_structure": "a measured one from the Crystallography Open Database"}, "ground_state": {"method": "r²SCAN", "program": "our DFT code", "energy_above_hull_meV_per_atom": 0, "magnetic_order": "none"}, "notes_on_the_results": {"notes": ["The remaining notes are on the crystal's structure and ground state.", "Its volume ends 6% larger than in the measured structure from which it began, which is beyond the usual error."]}, "run_times": {"this_property": ["Our DFT code, r²SCAN single point with Bader charges (14 atoms, 250 k-points): 19 s on 16 vCPUs (Intel Xeon)."]}}